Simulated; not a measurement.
{"formula": "TlCuHg2F8", "space_group": "P-1", "property": "Bader charges", "method": {"name": "r²SCAN+U (U = 3 eV on Cu), with Bader's analysis of the density", "program": "our DFT code", "known_error": "In our tests on over 100 crystals, our DFT code's and VASP's mean charges of an element differed by 0.01 e in the median, and by about 0.3 e at most, in perchlorates, where our DFT code's match a calculation with all the electrons."}, "notes": ["A Bader charge is not an oxidation state: in a salt it's usually smaller, and in an alloy it also counts how the atoms share the space.", "Our own script averages the atoms' charges, and gives any maximum of the density on a bond between two like atoms of a non-metal or metalloid to those atoms.", "Electrons between the atoms, as in an electride, count as an atom's unless the density has a maximum there.", "The values leave out spin–orbit coupling.", "The remaining notes are on the crystal's structure and ground state.", "r²SCAN+U can choose the wrong magnetic order, or give one to a crystal that really has none."], "caution": "The crystal's structure or ground state is in some doubt; see the notes after the results.", "values": {"mean_charges_e": {"Tl": 1.53, "Cu": 1.41, "Hg": 1.34, "F": -0.7}, "mean_basin_volumes_Å3": {"Tl": 18.3, "Cu": 10.6, "Hg": 17.8, "F": 13.1}}, "structure": {"cell": {"a": 3.913, "b": 5.464, "c": 7.974, "alpha": 84.76, "beta": 89.04, "gamma": 85.13}, "sites": [["Tl", "1a", 0, 0, 0], ["Cu", "1b", 0, 0, 0.5], ["Hg", "2i", 0.4907, 0.4719, 0.2631], ["F", "2i", 0.0389, 0.3129, 0.7678], ["F", "2i", 0.0526, 0.1742, 0.2857], ["F", "2i", 0.4012, 0.7717, 0.4773], ["F", "2i", 0.5037, 0.7541, 0.9757]], "relaxed_in": "r²SCAN+U (U = 3 eV on Cu)", "starting_structure": "a calculated one from the Alexandria database"}, "ground_state": {"method": "r²SCAN+U", "program": "our DFT code", "energy_above_hull_meV_per_atom": 62, "magnetic_order": "antiferromagnetic", "kind_of_order_is_decided_in_this_method": false}, "notes_on_the_results": {"notes": ["The remaining notes are on the crystal's structure and ground state.", "The magnetic order is undecided, since the lowest states are too close to rank with confidence.", "The crystal comes out as a metal with its U, which suits insulators: a U favours moments, and an order of charges or orbitals that would open a gap can be missed."]}, "run_times": {"this_property": ["Our DFT code, r²SCAN+U single point with Bader charges (24 atoms, 300 k-points, spin-polarised): 76 s on 16 vCPUs (AMD EPYC)."]}}